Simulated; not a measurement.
{"formula": "SrBi4S7", "space_group": "Cm", "property": "Bader charges", "method": {"name": "r²SCAN+rVV10, with Bader's analysis of the density", "program": "our DFT code", "known_error": "In our tests on over 100 crystals, our DFT code's and VASP's mean charges of an element differed by 0.01 e in the median, and by about 0.3 e at most, in perchlorates, where our DFT code's match a calculation with all the electrons."}, "notes": ["Sites are numbered by element in the order of the structure's list, and are given only where an element's atoms differ by 0.05 e or more.", "A Bader charge is not an oxidation state: in a salt it's usually smaller, and in an alloy it also counts how the atoms share the space.", "Our own script averages the atoms' charges, and gives any maximum of the density on a bond between two like atoms of a non-metal or metalloid to those atoms.", "The values leave out spin–orbit coupling.", "The remaining notes are on the crystal's structure and ground state.", "Without spin–orbit coupling, the gap in r²SCAN+rVV10 of a compound of Pb, Bi or Po can be far wider than the real one, as it is in PbTe and Bi₂Te₃.", "With spin–orbit coupling a gap in r²SCAN+rVV10 is usually too narrow, so it needn't be nearer the real one than the gap without."], "values": {"mean_charges_e": {"Sr": 1.52, "Bi": 1.37, "S": -1.0}, "charges_of_unlike_sites_e": {"S1": -0.97, "S2": -0.94, "S3": -1.12, "S4": -0.82, "S5": -1.11, "S6": -0.98, "S7": -1.07}, "mean_basin_volumes_Å3": {"Sr": 18.7, "Bi": 23.0, "S": 29.4}}, "structure": {"cell": {"a": 13.95, "b": 4.025, "c": 11.572, "beta": 102.98}, "sites": [["Sr", "2a", 0, 0, 0], ["Bi", "2a", 0.1485, 0, 0.4674], ["Bi", "2a", 0.2497, 0, 0.8687], ["Bi", "2a", 0.4378, 0, 0.5933], ["Bi", "2a", 0.7695, 0, 0.198], ["S", "2a", 0.0708, 0, 0.6774], ["S", "2a", 0.1468, 0, 0.2313], ["S", "2a", 0.3769, 0, 0.0832], ["S", "2a", 0.5137, 0, 0.4023], ["S", "2a", 0.6483, 0, 0.9776], ["S", "2a", 0.808, 0, 0.4601], ["S", "2a", 0.8453, 0, 0.7809]], "relaxed_in": "r²SCAN+rVV10", "starting_structure": "a calculated one from the Alexandria database"}, "ground_state": {"method": "r²SCAN+rVV10", "program": "our DFT code", "energy_above_hull_meV_per_atom": 36, "magnetic_order": "none"}, "run_times": {"this_property": ["Our DFT code, r²SCAN+rVV10 single point with Bader charges (12 atoms, 144 k-points): 21 s on 16 vCPUs (AMD EPYC)."]}}